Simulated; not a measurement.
{"formula": "Sn3GeSe4", "space_group": "Pm", "property": "point defect", "of": {"defect": "As on Se's site", "site": ["Se", "1a", 0.3972, 0, 0.2528]}, "method": {"name": "r²SCAN+rVV10 supercell at one k-point, searched from several starting structures in PBEsol, corrected for its size, and set against HSE06's band edges", "program": "VASP 6.6.1, with our DFT code for the band edges and the permittivity, and pydefect 0.10.1 for the correction", "known_error": "Twenty-four acceptors' levels were 0.26 eV from measured ones on average, and mostly too deep; formation energies were 0.5 eV off for Schottky and Frenkel pairs, nearly all in halides, and a like calculation of neutral oxygen vacancies was 0.8 eV off."}, "notes": ["Charges from +1 to −3 were calculated, in a supercell of 48 atoms whose images lie 10.0 Å apart. There, at one mean-value k-point, away from Γ, VASP relaxed 17 defect structures with PBEsol, and then, with r²SCAN+rVV10, the best at each charge that the defect held. A relaxation stops, often at its first step in the second functional, once it is predicted to gain under 4 meV more in the first or 8 meV in the second, and that gain is counted. One that runs out of steps may have up to 50 meV left. The size correction (after Kumagai and Oba) uses a static permittivity of 24 to 34 by axis. Of three sites it is on the one that is lowest at a charge of −1, by 0.07 and 0.14 eV in PBEsol. Its other charges were started only there, and on another site its levels may differ. Of the four sites that Se has, only three were calculated.", "Only the nearest neighbours are listed, so longer bonds may be left out."], "caution": "Some of these results are doubtful; see the notes after them.", "values": {"stable_charges": null, "transition_levels": null, "formation_energy_with_fermi_level_at_valence_band_top_eV": null, "formation_energy_with_fermi_level_in_mid_gap_eV": null}, "structure": {"cell": {"a": 4.579, "b": 4.039, "c": 11.367, "beta": 90.19}, "sites": [["Sn", "1a", 0, 0, 0], ["Sn", "1a", 0.2706, 0, 0.4906], ["Sn", "1b", 0.4959, 0.5, 0.7297], ["Ge", "1b", 0.7556, 0.5, 0.2351], ["Se", "1a", 0.3972, 0, 0.2528], ["Se", "1a", 0.8991, 0, 0.7574], ["Se", "1b", 0.4025, 0.5, 0.9668], ["Se", "1b", 0.8691, 0.5, 0.4547]], "relaxed_in": "r²SCAN+rVV10", "starting_structure": "a calculated one from the Open Quantum Materials Database"}, "ground_state": {"method": "r²SCAN+rVV10", "program": "our DFT code", "energy_above_hull_meV_per_atom": 14, "magnetic_order": "none"}, "notes_on_the_results": {"notes": ["The band edges are HSE06's, by our DFT code, 0.9 eV apart. Aligned by the mean electrostatic potential, HSE06's valence-band top lies 0.11 eV below r²SCAN+rVV10's, and its conduction-band bottom 0.07 eV above r²SCAN+rVV10's, whose gap is 0.77 eV with the supercell's settings. These values leave out spin–orbit coupling, which narrows the ground state's gap by 0.03 eV. Unless it is said below, a deep level stays put while those edges move, so its depth changes by that edge's shift.", "The defect's levels aren't settled, since at a charge of −3 the whole cell rearranged. Started from the same rearrangement, the perfect supercell gains nothing that matters in PBEsol, so the rearrangement is the defect's own, and reaches too far for this cell.", "The study goes on without counting those runs of the defect, so none of the numbers below is settled. That leaves no calculated state at a charge of −3, though one there may be stable. It may lie far lower, so any formation energy below may be far too high, and any charge beyond those that were calculated is a guess. As the Fermi level rises through the gap, the defect's charge goes from 0 to −1. (0/−1) is shallow: no deeper state of its hole was found, and a hydrogen-like model with a calculated band mass of 0.32 free-electron masses binds it by under 0.01 eV.", "At a charge of −1, it has 2 Ge at 2.57 to 2.63 Å and 2 Sn at 2.72 to 3.10 Å, where Se had 2 Ge at 2.61 Å and 1 Sn at 2.77 Å.", "Formation energy, not settled: 0.46 eV with the Fermi level in mid-gap (0.92 eV at the valence-band top and −0.02 eV at the conduction-band bottom), under the conditions of growth that favour the defect most, with chemical potentials, counted from the elements at 0 K, of −0.13 eV for As and −0.48 eV for Se, in equilibrium with elemental Ge, solid GeSe from Alexandria and solid GeAsSe from the Materials Project. Where the energy is below zero, the defect would form until it had moved the Fermi level. These energies put the crystal 14 meV per atom above its competing phases of other formulas, which is within the functional's error, so it is taken as level with them, which narrows the chemical potentials' range or fixes them.", "At a charge of −3 at least one starting structure didn't settle, or rearranged the whole cell, and is left out.", "The test by which the rearrangement is called the defect's own counts from a perfect supercell that had already rearranged with no defect. By PBEsol, that cell's atoms had moved by 0.42 Å in the root mean square, and it had fallen by 1.07 eV (22 meV per atom). So at the search's rough settings the crystal itself isn't stable, and the rearrangement may not be the defect's own.", "The remaining notes are on the crystal's structure and ground state.", "At its size, the gap in r²SCAN+rVV10 is typically 20 to 40% too narrow, by our tests, and can be under half the real one."]}, "run_times": {"this_property": ["Our DFT code, r²SCAN single point, 2 runs (8 atoms): 15 s (50 k-points) and 37 s (192 k-points) on 4 vCPUs (AMD EPYC).", "Our DFT code, r²SCAN single point with band energies (8 atoms, 100 k-points, bands at 178 k-points): 15 s on 16 vCPUs (AMD EPYC).", "Our DFT code, r²SCAN single point with band energies, 2 runs (8 atoms, 100 k-points): 30 s (bands at 56 k-points) and 32 s (bands at 68 k-points) on 4 vCPUs (AMD EPYC).", "Our DFT code, HSE06 single point with band energies (8 atoms, 72 k-points, bands at 6 k-points): 3.5 min on 16 vCPUs (AMD EPYC).", "Our DFT code, r²SCAN single point with band energies (8 atoms, 96 k-points, bands at 4 k-points): 16 s on 4 vCPUs (AMD EPYC).", "Our DFT code, r²SCAN DFPT Γ-point phonons, permittivity and Born charges with their ground state (8 atoms, 100 k-points, 840-point k-mesh for the density and further k-points of its own for the field's response): 3.2 min on 16 vCPUs (AMD EPYC).", "pydefect, finite-size charge corrections, 17 runs: 2 s each on 4 vCPUs (AMD EPYC), summing to 34 s.", "Its runs, timed or not, include those on the perfect crystal, and any on an element, but not those behind its hull of competing phases."]}}